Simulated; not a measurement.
{"formula": "Sr2CaGe2N2", "space_group": "P2_1/m", "property": "band gap", "method": {"name": "HSE06, without phonons or spin–orbit coupling", "program": "dft", "known_error": "In our tests HSE06 closed several narrow gaps, of up to 0.3 eV, and an optical one of 0.75 eV. A zero can also be false where the real crystal has a lower symmetry."}, "notes": ["The calculation keeps the crystal's symmetry, so it could miss a gap that needs orbitals or charges to order, or atoms to pair."], "structure": {"cell": {"a": 8.868, "b": 3.82, "c": 9.42, "beta": 110.7}, "sites": [["Sr", "2e", 0.1248, 0.25, 0.3508], ["Sr", "2e", 0.3184, 0.25, 0.946], ["Ca", "2e", 0.5109, 0.25, 0.6603], ["Ge", "2e", 0.7535, 0.25, 0.3504], ["Ge", "2e", 0.9156, 0.25, 0.9439], ["N", "2e", 0.5636, 0.25, 0.1802], ["N", "2e", 0.675, 0.25, 0.511]], "relaxed_in": "r²SCAN", "starting_structure": "a calculated one, made by putting other elements into a structure from the Materials Project or the Crystallography Open Database and relaxing it with the learned potential PET-OMat"}, "values": {"band_gap_eV": 0.0}, "ground_state": {"method": "r²SCAN", "program": "dft", "energy_above_hull_meV_per_atom": 22, "band_gap_eV": 0.0, "magnetic_order": "none"}, "run_times": {"this_property": ["HSE06 single point with band energies (14 atoms, 63 k-points, bands at 12 k-points): 36 s on 16 vCPUs (AMD EPYC)."]}}